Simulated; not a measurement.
{"formula": "BaMgSn", "space_group": "P4/nmm", "property": "electric field gradients and quadrupole couplings", "method": {"name": "r²SCAN", "program": "dft", "known_error": "In our tests on 74 crystals, 83 quadrupole couplings of various elements lay typically 10% from the measured ones, and within 25% four times in five, though small ones can be far off."}, "notes": ["The gradients are for atoms at rest. Vzz is the tensor's principal value of largest size. A coupling is the size of eQVzz/h, for the isotope's tabulated quadrupole moment Q (Stone, IAEA, INDC(NDS)-0833, 2021).", "Spin–orbit coupling is left out, which can move the gradients at and beside Sn. In our tests it moved some heavy elements' by next to nothing, and Bi's in Bi₂Se₃ by over half."], "caution": "Some of these results are doubtful; see the notes after them.", "values": {"sites": {"Ba": {"Vzz_1e21_V_per_m2": 4.53, "asymmetry": 0.0, "isotope": "137Ba", "quadrupole_coupling_size_MHz": 25.9, "highest_NQR_line_MHz": 12.9}, "Mg": {"Vzz_1e21_V_per_m2": -0.19, "asymmetry": 0.0, "Vzz_axis": "along c", "isotope": "25Mg", "quadrupole_coupling_size_MHz": 0.9, "highest_NQR_line_MHz": 0.27}, "Sn": {"Vzz_1e21_V_per_m2": 3.42, "asymmetry": 0.0}}}, "structure": {"origin_choice": 2, "cell": {"a": 4.938, "c": 8.185}, "sites": [["Ba", "2c", 0.25, 0.25, 0.3315], ["Mg", "2a", 0.75, 0.25, 0], ["Sn", "2c", 0.25, 0.25, 0.789]], "relaxed_in": "r²SCAN", "starting_structure": "a calculated one from the Alexandria database"}, "ground_state": {"method": "r²SCAN", "program": "dft", "energy_above_hull_meV_per_atom": 0, "magnetic_order": "none"}, "notes_on_the_results": {"notes": ["At Ba and Sn, a coarser mesh of k-points may change the gradient by up to a quarter, or by 0.04 × 10²¹ V/m² where it is small.", "The remaining notes are on the crystal's structure and ground state.", "Learned potentials relaxed some other structures of this formula and put them higher, and DFT didn't calculate them, so one may still be lower."]}, "run_times": {"this_property": ["r²SCAN single point with electric field gradients (6 atoms, 1,960 k-points): 11 s on 16 vCPUs (AMD EPYC).", "r²SCAN single point with electric field gradients (6 atoms, 968 k-points): 20 s on 4 vCPUs (AMD EPYC).", "Together these used 4.3 vCPU-minutes."]}}